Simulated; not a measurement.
{"formula": "Ba2NdSbO6", "space_group": "R-3", "property": "point defect", "of": {"defect": "Sb on Nd's site"}, "method": {"name": "r²SCAN supercell at one k-point, searched from several starting structures in PBEsol, corrected for its size, and set against HSE06's band edges", "program": "VASP 6.6.1, with our DFT code for the band edges and the permittivity, and pydefect 0.10.1 for the correction"}, "notes": ["Charges from +2 to −4 were calculated, in a supercell of 60 atoms whose images lie 10.5 Å apart. There, at one mean-value k-point, away from Γ, VASP relaxed 24 defect structures with PBEsol, and then, with r²SCAN, the best at each charge that the defect held. A relaxation stops, often at its first step in the second functional, once it is predicted to gain under 4 meV more in the first or 8 meV in the second, and that gain is counted. One that runs out of steps may have up to 50 meV left. The size correction (after Kumagai and Oba) uses a static permittivity of 21 to 26 by axis.", "The remaining notes are on the crystal's structure and ground state.", "Nd is calculated as trivalent, with its 4f electrons held in the core, so their moment and levels are left out. Its PAW file is pslibrary's, regenerated with an added f projector that was set by agreement with VASP.", "The gap in r²SCAN is usually too narrow, but the 4f levels that are left out, above all Pr's and Tb's, can really lie inside a wide gap, and make the real one narrower still.", "The ground state's values with spin–orbit coupling are our DFT code's without it, plus the changes that VASP finds in r²SCAN, since our DFT code can't add it with our PAW files that hold 4f electrons in the core."], "caution": "Some of these results are doubtful; see the notes after them.", "values": {"host_band_gap_eV": 5.73, "stable_charges": [2, 0, -2, -4], "transition_levels": [{"charges": "+2/0", "above_valence_band_eV": 2.95, "below_conduction_band_eV": 2.77}, {"charges": "0/-2", "above_valence_band_eV": 4.52, "below_conduction_band_eV": 1.2}, {"charges": "-2/-4", "above_valence_band_eV": 4.56, "below_conduction_band_eV": 1.16}], "formation_energy_with_fermi_level_at_valence_band_top_eV": {"+2": -5.27, "+1": -1.89, "0": 0.64, "-1": 5.63, "-2": 9.68, "-3": 14.78, "-4": 18.81}, "formation_energy_with_fermi_level_in_mid_gap_eV": 0.46, "growth_for_these_energies": {"favours_the_defect": "most", "chemical_potentials_from_elements_at_0_K_eV": {"Sb": -0.75, "Nd": -6.63}, "in_equilibrium_with": ["solid Ba₄Sb₂O₉ (structure by analogy)", "solid Ba₂Sb₂O₅ from the Materials Project", "solid BaSb₂O₆ from the Materials Project"]}, "opposite_growth": {"chemical_potentials_from_elements_at_0_K_eV": {"Sb": -5.66, "Nd": -7.46}, "in_equilibrium_with": ["O₂ gas at 1000 K and 1 bar", "solid BaO from the Materials Project", "solid BaNd₂O₄ from the Materials Project"], "adds_to_formation_energy_eV": 4.08}, "capture_of_a_carrier": {"charge_before": 1, "captures": "electron", "zero_phonon_line_eV": 3.2, "relaxation_energy_eV": 0.95, "mean_phonon_energy_meV": 66, "huang_rhys_factor": 14.4, "classical_barrier_to_nonradiative_capture_eV": 1.34, "emission_peak_if_radiative_eV": 2.25, "emission_width_at_300_K_eV": 0.64}}, "structure": {"cell": {"a": 6.087, "c": 14.798}, "sites": [["Ba", "6c", 0, 0, 0.251], ["Nd", "3a", 0, 0, 0], ["Sb", "3b", 0, 0, 0.5], ["O", "18f", 0.0273, 0.4727, 0.2443]], "relaxed_in": "r²SCAN", "starting_structure": "a calculated one from the Materials Project"}, "ground_state": {"method": "r²SCAN", "program": "our DFT code", "energy_above_hull_meV_per_atom": 0, "magnetic_order_without_4f_moments": "none"}, "notes_on_the_results": {"notes": ["Aligned by the mean electrostatic potential, HSE06's valence-band top lies 0.78 eV below r²SCAN's, and its conduction-band bottom 0.20 eV above r²SCAN's, whose gap is 4.75 eV with the supercell's settings. These values leave out spin–orbit coupling, which hardly changes the ground state's gap. The 4f electrons of Nd are held in the core, so any band edge, level or trapping that they would bring is left out. Unless it is said below, a deep level stays put while those edges move, so its depth changes by that edge's shift.", "The level (+2/0) takes more than one electron at once (negative U), and there the charge +1 lies 0.43 eV higher. The level (0/−2) takes more than one electron at once (negative U), and there the charge −1 lies 0.47 eV higher. The level (−2/−4) takes more than one electron at once (negative U), and there the charge −3 lies 0.53 eV higher.", "At a charge of +2, it has 6 O at 2.04 Å, where Nd had 6 O at 2.33 Å. At a charge of 0, it has 6 O at 2.24 to 2.31 Å, where Nd had 6 O at 2.33 Å. At a charge of −2, it has 6 O at 1.91 to 2.45 Å, where Nd had 6 O at 2.33 Å. At a charge of −4, it has 5 O at 1.94 to 2.41 Å, where Nd had 6 O at 2.33 Å (of which 1 O is now 2.55 Å away), and 2 O atoms have moved 0.6 to 0.7 Å off their sites.", "At a charge of +1 the defect can capture an electron from the conduction-band bottom, which frees 3.20 eV. The atoms then move, by 1.7 amu^½ Å in mass-weighted distance, and give 0.95 eV to phonons, so the emission peaks at 2.25 eV. Of that relaxation, 0.36 eV is the correction for the cell's size, mostly for the ions' polarisation beyond it. The motion and its forces are only those within the cell. By the forces that set off that motion, the phonons' mean energy is 66 meV, and so the Huang–Rhys factor is 14. That makes the band 0.59 eV wide at half its height in the cold, and 0.64 eV at 300 K. The two states' parabolas cross 1.3 eV up, which is the classical barrier to capture without light. Any error in HSE06's gap passes into these energies. This capture is at the level (+1/0), 2.52 eV above the valence-band top and 3.20 eV below the conduction-band bottom. That isn't among the levels above, since the state at a charge of +1 misses being stable by 0.43 eV where it comes nearest. In that state, with one unpaired electron, it has 6 O at 2.17 Å, where Nd had 6 O at 2.33 Å. Stiff modes rule the phonons' mean energy, so the Huang–Rhys factor is a lower bound. The electron is taken from its band's edge, though by this method it first traps itself in this crystal, by 0.76 eV, which would lower the zero-phonon line by as much. In our tests in GaN, this method's emission peaks were 0.15 to 0.9 eV too low.", "At a charge of −4 at least one starting structure didn't settle, or rearranged the whole cell, and is left out.", "O₂ is taken as no richer than at 1000 K and 1 bar, and all else is at 0 K. With the Fermi level less than 2.63 eV above the valence-band top, or less than 1.02 eV below the conduction-band bottom, its energy is below zero, so it would form until it had pushed the Fermi level back.", "Only the nearest neighbours are listed, so longer bonds may be left out. HSE06 often makes so wide a gap too narrow, by a few tenths of an eV or, in the widest, by over 2 eV, so levels may lie further from one edge or both than is given, and one just inside the true gap may be missed. The edges' error also passes into the formation energies of charged states, and of those with a shallow or localised carrier."], "on_the_method": {"known_error": "This sort of defect wasn't checked systematically, but donors' levels deeper than 0.1 eV were 0.4 eV from measured ones on average, and anion vacancies' 0.6 eV; formation energies were 0.5 eV off for Schottky and Frenkel pairs, nearly all in halides, and a like calculation of neutral oxygen vacancies was 0.8 eV off."}}, "run_times": {"this_property": ["Our DFT code, r²SCAN single point (10 atoms, 4×4×4 k-mesh): 4 s on 4 vCPUs (AMD EPYC).", "Our DFT code, HSE06 single point with band energies (10 atoms, 3×3×3 k-mesh, bands at 1 k-point): 17 s on 16 vCPUs (Intel Xeon).", "Our DFT code, r²SCAN single point with band energies (10 atoms, 5×5×5 k-mesh, bands at 4 k-points): 8 s on 4 vCPUs (Intel Xeon).", "Our DFT code, r²SCAN DFPT Γ-point phonons, permittivity and Born charges with their ground state (10 atoms, 4×4×4 k-mesh, 4×4×4 k-mesh for the field's response in a reduced basis, 8×8×8 k-mesh for the sum of the electric susceptibility): 2.8 min on 16 vCPUs (AMD EPYC).", "pydefect, finite-size charge corrections, 27 runs: 1 to 3 s each on 4 vCPUs (AMD EPYC), summing to 59 s.", "Its runs, timed or not, include those on the perfect crystal, and any on an element, but not those behind its hull of competing phases."]}}